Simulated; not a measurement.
{"formula": "SrGa2O4", "space_group": "P2_1/c", "property": "the electronic and static permittivities, Born charges and optical vibrations at Γ", "method": {"name": "the dielectric response, starting from the crystal as relaxed in r²SCAN+D3", "program": "our DFT code", "run_in": "r²SCAN+D3", "as_run": ["Our DFT code calculated the response to a field and the vibrations at Γ by perturbation theory in r²SCAN+D3, for the relaxed crystal."], "by_quantity": ["birefringence: r²SCAN+D3, of the electrons alone, at long wavelengths; in size", "refractive index: r²SCAN+D3, of the electrons alone, at long wavelengths"], "in_general": "Perturbation theory gives the electronic permittivity and, except in most magnets, the Born charges. Where it can't take the ground state's functional, another stands in. Harmonic vibrations give the ions' part. Against measurements, r²SCAN's electronic permittivity was typically 5% off (HSE06's 2%), at worst 31% high or 66% low, and the top frequency 3%. Across 120 crystals, r²SCAN's static permittivity was typically 4% off below 20, and 21% above. Our DFT code gives the electrons' response and force constants. A repeat uses VASP. Our own scripts take slopes where runs give only forces or Berry phases, impose symmetry and sum rules, find the modes, and apply Gonze and Lee's formulas."}, "notes": ["Our DFT code calculated the response to a field and the vibrations at Γ by perturbation theory in r²SCAN+D3, for the relaxed crystal."], "structure": {"cell": {"a": 8.34, "b": 8.955, "c": 10.661, "beta": 93.96}, "sites": [["Sr", "4e", 0.0056, 0.2106, 0.369], ["Sr", "4e", 0.4633, 0.7363, 0.1519], ["Ga", "4e", 0.1775, 0.0549, 0.1403], ["Ga", "4e", 0.221, 0.5646, 0.3699], ["Ga", "4e", 0.294, 0.1084, 0.621], ["Ga", "4e", 0.3038, 0.5947, 0.8904], ["O", "4e", 0.0221, 0.0131, 0.8199], ["O", "4e", 0.1507, 0.2434, 0.0766], ["O", "4e", 0.2158, 0.5641, 0.042], ["O", "4e", 0.225, 0.7499, 0.2924], ["O", "4e", 0.2604, 0.5867, 0.5397], ["O", "4e", 0.2826, 0.0798, 0.2987], ["O", "4e", 0.3543, 0.0572, 0.7856], ["O", "4e", 0.4903, 0.1622, 0.5664]], "relaxed_in": "r²SCAN+D3", "starting_structure": "a calculated one from the Materials Project"}, "values": {"electronic_permittivity": 3.18, "static_permittivity": 9.7, "refractive_index": 1.784, "birefringence": 0.039, "lowest_optical_vibration_at_Γ_in_cm⁻¹": 53, "highest_vibration_at_Γ_without_the_longitudinal_shift_in_cm⁻¹": 775, "highest_vibration_at_Γ_with_the_longitudinal_shift_in_cm⁻¹": 786}, "notes_on_the_results": {"notes": ["Electronic permittivity ε∞, with the ions held: 3.20 along b, and from 3.11 to 3.24 in the plane of a and c, with a mean of 3.18. Well below the gap and above the vibrations, the mean gives a refractive index of 1.784, and the birefringence is 0.039.", "Born charges in e, as means over directions, with their range over an element's sites: Sr +2.48 to +2.49, Ga +2.66 to +2.69, O −1.98 to −1.93.", "Static permittivity, with the ions free and the cell held: 10.1 along b, and from 8.36 to 10.6 in the plane of a and c, with a mean of 9.69. Of the 6.50 that the ions add to the mean, 0.41 comes from the vibration at 133 cm⁻¹ (kinetic energy 39% Ga, 32% O and 29% Sr). The lowest vibration that adds 0.1 or more is at 67 cm⁻¹ (57% Sr, 25% O and 18% Ga), and adds 0.24. The polar vibrations' mean frequency, weighted by what each adds and taken over inverse squares, is 145 cm⁻¹. That leaves out those under 67 cm⁻¹, which together add only 0.07.", "Optical vibrations at Γ, without the longitudinal shift, run from 53 to 775 cm⁻¹, and number 165. The lowest one's kinetic energy is 40% Sr, 32% Ga and 28% O, and the highest one's 94% O. With the field that a long polar wave brings, the highest frequency in any direction is 786 cm⁻¹."]}, "run_times": {"this_calculation": ["Our DFT code, r²SCAN+D3 DFPT Γ-point phonons, permittivity and Born charges with their ground state (56 atoms, 12 k-points, 12-point k-mesh for the density and further k-points of its own for the field's response): 6.4 min on 16 vCPUs (AMD EPYC)."]}}